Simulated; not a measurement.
{"film": "amorphous In–Zn oxide (In:Zn = 1:2)", "defect": "one added H", "series": "Added H atoms in amorphous In–Zn oxide (In:Zn = 1:2), from site to site", "method": "Plane-wave PAW DFT in our DFT code, at the one k-point (¼, ¼, ¼) and at the film's own fixed lattice. r²SCAN found the structures, with the middle of a smooth cutoff at 330 eV in the searches and then at 540 eV. HSE06, DD-PBE0 and HISS are single points at those structures, at 510 eV. DD-PBE0 has 1/ε∞ = 0.249 of exact exchange, by the film's calculated ε∞, and HISS is a double range-separated hybrid. An even number of electrons was relaxed without spin, and then tested for a lower magnetic state in r²SCAN, but in the hybrids only at saddles with a narrow gap. \"HSE06, relaxed\" is no single point, but has each structure converged again in HSE06. At each charge DFT relaxed starting structures about the site, and for a full shell that stayed there a learned potential proposed more. The lowest form at the site was taken, which needn't be the lowest in the cell. Where hops were searched, it then settled, step by step, into any lower minimum that it reaches with its electrons kept, either over less than 0.2 eV or, if that minimum is no hop away, by a way no higher than its lowest hop. Values are for the settled form unless they say otherwise. H was searched throughout one sphere, of radius 3.5 Å about an O, so its forms lie at different places. At +1 it's a hydroxyl. At −1 it was searched as H⁻ on metal, and separately as a hydroxyl beside two electrons that metals trap within 4.2 Å of the H, and a level takes the lower of those in each method unless it says otherwise. That second search mostly began by drawing two metals together as the O between them made way. It had no learned potential, hops or settling, so how fast its form arises is unknown, and charge 0 wasn't started from it. A hop moves an O or H by over 1.5 Å to another site, or changes what an H is bonded to. It keeps any trapped electrons at every minimum and saddle on its way, and in r²SCAN has a barrier back of at least 0.15 eV. Its barrier is r²SCAN's highest saddle over the start, with no zero-point energy or correction for images. Where it has several, those within 0.1 eV of that one were tested too, and some lower ones, as where its prefactor is large. Its rate adds the waiting time over any of them that lengthens the wait by a quarter or more in some method. An untested one may still be the slowest. A rate is along that one way, and counts no time in any minimum but the start. A hop's end may fall further. A single hop may be undone, so these aren't the activation energies of diffusion. Climbing-image nudged elastic bands (NEBs) ran towards the likeliest neighbouring minima. A saddle was sought at each hump, and any that converged was relaxed down both sides, until saddles, or NEBs with no hump, joined the two ends, or a few rounds had run. The lowest hops found are given, with each sort of end in turn. Rates are from harmonic transition-state theory with quantum modes and no thermal expansion, times Skodje and Truhlar's tunnelling factor for a parabolic barrier. A prefactor is one saddle's rate divided by exp(−barrier/kT), so it includes the zero-point energy, which the barrier leaves out. Every method's rate has r²SCAN's prefactor, in which any other mode within 15 cm⁻¹ of zero counts as 15. The modes are the whole cell's, at the lower cutoff. Structures and charges are r²SCAN's. In, Ga and Zn count as bonded to O within 2.65, 2.35 and 2.5 Å, and to H within 2.45, 2.2 and 2.25. A bond to O is broken or made if it passes that by 0.15 Å on both sides. Coordinates are in Å from the O, the vacant site, the H or the middle of two H.", "film's_making": "The film is modelled by 7 cubic, periodic and stoichiometric cells of 156 atoms, with no surface and no hydrogen of their own. A learned potential cooled each from a melt, at 10 K/ps from 1,900 to 700 K, at no pressure. 1 more of this film's cells was dropped for beginning to crystallise. r²SCAN relaxed the cells to zero pressure, though a cube keeps a shear stress of about 1 GPa, and aged them: it put a vacancy (neutral, and +2) or a proton at each O, or a hydride beside each metal atom, relaxed, undid that and relaxed again, and kept any form that was over 0.04 eV lower with no O–O or metal–metal bond. A wider search can still find lower ones. A sputtered or ALD film isn't made so, and its structure may differ.", "known_errors": "At 34 sites r²SCAN's search was repeated with twice the effort and another seed. Of their 50 lowest barriers, 37 stayed within 0.05 eV. The rest moved by a median of 24%, and three several-fold, mostly as the defect began in another form. At the full cutoff and with opposite finite differences, 12 hops' r²SCAN prefactors moved by 0.08 of a decade (root mean square; 20%), but the harmonic approximation itself wasn't tested. Converged again in cells eight times as large, in r²SCAN at the lower cutoff, 61 barriers moved by 0.10 eV (root mean square; 12% of their mean), and most where the defect rearranges the film widely. Nine more had saddles whose filled level lay over r²SCAN's conduction edge or within 0.3 eV of it, and at least four of those ionised. Even with their electrons kept at the defect, the nine fell by 25% on average (17% in HSE06 at those structures), and two by over 75%. At the same structures, 31 r²SCAN barriers differed in VASP by 0.05 eV (root mean square; 6%). Against the RPA at the same structures, 36 barriers of defects with H were on average 12% lower in r²SCAN, and 7 to 8% in HSE06 and DD-PBE0, while HISS's scattered by 12%. For 24 of bare vacancies, the root mean square difference was 5% in HSE06 and DD-PBE0, 10% in r²SCAN and 14% in HISS. ", "lab_check": "We found no measurement of single hops in a film, or of H⁻'s, so only H⁺'s long-range diffusion was tested. For H⁺ in crystalline In₂O₃, HSE06's diffusivity at 450 °C was 6 times the measured one, within our bar of 30 times, but its activation energy was 44% (0.21 eV) too high, which misses our bar of 25%. In amorphous InGaZnO₄, HSE06's diffusivity (a geometric mean of eight cells) was off from four measured ones by a factor of 12 (from the logarithms' root mean square), within the bar of 30, being about 12 times too low at 100 °C and 19 times too high at 400. Its activation energy was 54% (0.44 eV) over the slope through those four, which misses the bar of 25%, and the other methods' were 46 to 68% over. The search was widened after the first comparison, in which HSE06 had a factor of 14 and 61%. The four are from one study, by way of a later paper's figure, of films rich in H whose ratio we took to be 1:1:1, and don't lie on one line: deuterium's slope up to 200 °C is 0.89 eV, and H's from 300 °C is 1.29. In crystalline ZnO, where we set no bar as measured slopes disagree, HSE06's diffusivity at 300 °C was about 85 times two measured ones, which traps may lower. Models of films' anneals and transistors' drift that were built on like calculations have missed their tests against measurements.", "cell": {"atoms": "In24 Zn48 O84", "side_Å": 12.44, "film's_density_g/cm³": 6.17}, "site": "cell 3, site 138, an O that was chosen at random, apart from its cell's others", "charges": [{"charge": "+1", "start": {"hydrogen_is": "a hydroxyl", "hydrogen": [{"nearest_O_Å": 0.968, "next_O_Å": 2.25, "between_those_O_Å": 3.07, "nearest_O's_metals": "Zn at 1.96 Å (5 O), Zn at 2.02 Å (4 O), Zn at 2.03 Å (4 O)", "Bader_charge_e": 0.59}]}, "search": "15 relaxations at neighbouring places, 34 NEBs and 39 saddles", "hops": [{"hop": "the proton moves to another O", "saddles_on_the_way": 3, "H_moves_Å": [3.34], "film's_change": {"furthest_move": "Zn by 1.07 Å", "move_over_0.5_Å": "1 Zn, 1 In and 2 O", "bonds_broken": "3 In–O and 1 Zn–O", "bonds_made": "1 In–O and 2 Zn–O"}, "saddle": {"its_unstable_mode_moves_most": "H", "hydrogen": [{"nearest_O_Å": 1.204, "next_O_Å": 1.24, "between_those_O_Å": 2.43, "nearest_O's_metals": "Zn at 1.98 Å (4 O), Zn at 2.03 Å (4 O), In at 2.23 Å (5 O)", "Bader_charge_e": 0.61}], "atoms_within_3.5_Å_of_the_moving_H_xyz": "H 0.00 0.00 0.00; O 0.58 -0.90 -0.55; O -0.73 0.94 0.33; Zn -0.81 -0.30 -1.90; Zn -1.06 0.14 2.14; Zn 0.39 2.33 -0.43; Zn -0.31 -2.45 0.32; O 2.31 1.41 -0.67; O -0.57 -1.70 2.17; In 2.78 -0.64 -0.33; O -2.59 -0.84 -1.19; Zn -2.43 2.07 0.69; O 1.10 3.06 1.22", "imaginary_wavenumber_cm⁻¹": 819}, "end": {"hydrogen_is": "a hydroxyl", "hydrogen": [{"nearest_O_Å": 0.981, "next_O_Å": 1.83, "between_those_O_Å": 2.69, "nearest_O's_metals": "Zn at 2.00 Å (4 O), In at 2.20 Å (5 O), Zn at 2.35 Å (5 O)", "Bader_charge_e": 0.59}]}, "end_over_the_start_eV": {"r²SCAN": 0.52, "HSE06": 0.45, "DD-PBE0": 0.46, "HISS": 0.52, "HSE06, relaxed": 0.45}, "barrier_eV": {"r²SCAN": 0.76, "HSE06": 0.73, "DD-PBE0": 0.74, "HISS": 0.86, "HSE06, relaxed": 0.73}, "barrier's_range_across_methods": {"eV": 0.13, "percent_of_their_mean": 17}, "zero-point_change_eV": -0.14, "rates": {"100 °C": {"prefactor_THz": 1800.0, "log10_of_the_rate_per_second": {"r²SCAN": 4.9, "HSE06": 5.4, "DD-PBE0": 5.2, "HISS": 3.6, "HSE06, relaxed": 5.4}, "range_in_decades": 1.8, "H's_rate_over_D's": 4.3}, "250 °C": {"prefactor_THz": 520.0, "log10_of_the_rate_per_second": {"r²SCAN": 7.4, "HSE06": 7.7, "DD-PBE0": 7.6, "HISS": 6.4, "HSE06, relaxed": 7.7}, "range_in_decades": 1.3, "H's_rate_over_D's": 2.9}, "400 °C": {"prefactor_THz": 280.0, "log10_of_the_rate_per_second": {"r²SCAN": 8.7, "HSE06": 9.0, "DD-PBE0": 8.9, "HISS": 8.0, "HSE06, relaxed": 9.0}, "range_in_decades": 1.0, "H's_rate_over_D's": 2.4}}}, {"hop": "the proton moves to another O", "saddles_on_the_way": 3, "at_the_highest": "a rearrangement on the way", "H_moves_Å": [4.14], "film's_change": {"furthest_move": "Zn by 1.07 Å", "move_over_0.5_Å": "2 Zn", "bonds_broken": "2 Zn–O", "bonds_made": "1 In–O and 1 Zn–O"}, "saddle": {"its_unstable_mode_moves_most": "H", "hydrogen": [{"nearest_O_Å": 0.977, "next_O_Å": 2.01, "between_those_O_Å": 2.84, "nearest_O's_metals": "Zn at 1.97 Å (4 O), Zn at 2.07 Å (4 O), Zn at 2.13 Å (5 O)", "Bader_charge_e": 0.57}], "atoms_within_3.5_Å_of_the_moving_H_xyz": "H 0.00 0.00 0.00; O 0.69 -0.55 0.42; O -0.38 1.89 -0.57; Zn -1.39 0.80 1.32; Zn 2.11 0.70 -0.11; Zn 0.80 -1.79 -1.30; O -0.01 -0.39 -2.53; O -2.57 0.11 -0.13; Zn -1.82 -0.90 -1.75; Zn 0.39 -1.42 2.27; O -1.04 -2.44 -0.80; O -1.36 -0.66 2.75; O -0.40 1.90 2.64; In 0.29 1.78 -2.73; O 2.28 1.43 -1.92; O 2.64 1.39 1.60; In -2.50 2.04 -1.07", "imaginary_wavenumber_cm⁻¹": 65}, "end": {"hydrogen_is": "a hydroxyl", "hydrogen": [{"nearest_O_Å": 0.976, "next_O_Å": 1.92, "between_those_O_Å": 2.89, "nearest_O's_metals": "Zn at 2.00 Å (4 O), In at 2.27 Å (5 O), In at 2.29 Å (6 O)", "Bader_charge_e": 0.57}]}, "end_over_the_start_eV": {"r²SCAN": 0.25, "HSE06": 0.24, "DD-PBE0": 0.24, "HISS": 0.31, "HSE06, relaxed": 0.24}, "barrier_eV": {"r²SCAN": 0.78, "HSE06": 0.8, "DD-PBE0": 0.81, "HISS": 0.97, "HSE06, relaxed": 0.81}, "barrier's_range_across_methods": {"eV": 0.19, "percent_of_their_mean": 23}, "zero-point_change_eV": -0.06, "rates": {"100 °C": {"prefactor_THz": 440.0, "log10_of_the_rate_per_second": {"r²SCAN": 4.2, "HSE06": 3.8, "DD-PBE0": 3.7, "HISS": 1.6, "HSE06, relaxed": 3.8}, "range_in_decades": 2.6, "H's_rate_over_D's": 1.0}, "250 °C": {"prefactor_THz": 380.0, "log10_of_the_rate_per_second": {"r²SCAN": 7.1, "HSE06": 6.8, "DD-PBE0": 6.8, "HISS": 5.2, "HSE06, relaxed": 6.8}, "range_in_decades": 1.9, "H's_rate_over_D's": 1.0}, "400 °C": {"prefactor_THz": 350.0, "log10_of_the_rate_per_second": {"r²SCAN": 8.7, "HSE06": 8.5, "DD-PBE0": 8.5, "HISS": 7.3, "HSE06, relaxed": 8.5}, "range_in_decades": 1.4, "H's_rate_over_D's": 1.0}}}, {"hop": "the proton moves to another O", "saddles_on_the_way": 2, "H_moves_Å": [1.96], "film's_change": {"furthest_move": "Zn by 1.01 Å", "move_over_0.5_Å": "2 Zn and 1 O", "bonds_broken": "2 Zn–O", "bonds_made": "1 In–O and 2 Zn–O"}, "saddle": {"its_unstable_mode_moves_most": "H", "hydrogen": [{"nearest_O_Å": 1.155, "next_O_Å": 1.31, "between_those_O_Å": 2.46, "nearest_O's_metals": "Zn at 1.97 Å (5 O), Zn at 2.01 Å (4 O), Zn at 2.15 Å (4 O), Zn at 2.39 Å (4 O)", "Bader_charge_e": 0.6}], "atoms_within_3.5_Å_of_the_moving_H_xyz": "H 0.00 0.00 0.00; O -0.44 1.04 -0.24; O 0.57 -1.16 0.14; Zn -0.71 0.17 -1.99; Zn 1.95 -0.22 1.19; Zn -2.37 0.61 0.62; Zn 1.20 2.19 -0.41; O -1.64 -0.69 1.85; Zn -0.87 -2.29 1.03; O 2.77 1.04 -0.08; In 1.09 -2.25 -1.65; O -2.71 0.15 -1.32; O -0.72 -1.70 -2.55; O 1.43 0.42 -2.83; Zn -0.39 -0.10 3.22; O 1.42 0.52 2.97", "imaginary_wavenumber_cm⁻¹": 653}, "end": {"hydrogen_is": "a hydroxyl", "hydrogen": [{"nearest_O_Å": 0.983, "next_O_Å": 1.87, "between_those_O_Å": 2.83, "nearest_O's_metals": "Zn at 2.03 Å (4 O), Zn at 2.15 Å (5 O), In at 2.22 Å (5 O)", "Bader_charge_e": 0.59}]}, "end_over_the_start_eV": {"r²SCAN": 0.41, "HSE06": 0.36, "DD-PBE0": 0.37, "HISS": 0.45, "HSE06, relaxed": 0.35}, "barrier_eV": {"r²SCAN": 0.78, "HSE06": 0.76, "DD-PBE0": 0.77, "HISS": 0.93, "HSE06, relaxed": 0.76}, "barrier's_range_across_methods": {"eV": 0.17, "percent_of_their_mean": 21}, "zero-point_change_eV": -0.15, "rates": {"100 °C": {"prefactor_THz": 5700.0, "log10_of_the_rate_per_second": {"r²SCAN": 5.3, "HSE06": 5.5, "DD-PBE0": 5.4, "HISS": 3.2, "HSE06, relaxed": 5.4}, "range_in_decades": 2.3, "H's_rate_over_D's": 3.7}, "250 °C": {"prefactor_THz": 1700.0, "log10_of_the_rate_per_second": {"r²SCAN": 7.7, "HSE06": 7.9, "DD-PBE0": 7.8, "HISS": 6.2, "HSE06, relaxed": 7.9}, "range_in_decades": 1.6, "H's_rate_over_D's": 2.6}, "400 °C": {"prefactor_THz": 880.0, "log10_of_the_rate_per_second": {"r²SCAN": 9.1, "HSE06": 9.2, "DD-PBE0": 9.2, "HISS": 8.0, "HSE06, relaxed": 9.2}, "range_in_decades": 1.3, "H's_rate_over_D's": 2.2}}}]}, {"charge": "−1", "start": {"hydrogen_is": "H on metal", "hydrogen": [{"nearest_O_Å": 2.278, "its_metals": "Zn at 1.57 Å (3 O), In at 1.91 Å (6 O), Zn at 2.12 Å (4 O)", "Bader_charge_e": -0.42}]}, "search": "22 relaxations at neighbouring places, 17 NEBs and 19 saddles", "ionising": "It can give electrons to the conduction band, as it becomes a hydroxyl. In r²SCAN the lowest such way found has its top 0.49 eV over the start. That is only an upper bound, and has no rate, since the band lies well over its true edge at this k-point.", "hops": [{"hop": "H moves among the metals", "saddles_on_the_way": 1, "H_moves_Å": [2.37], "film's_change": {"furthest_move": "O by 0.76 Å", "move_over_0.5_Å": "2 O", "bonds_broken": "1 In–O and 3 Zn–O", "bonds_made": "2 In–O and 1 Zn–O"}, "saddle": {"its_unstable_mode_moves_most": "H", "hydrogen": [{"nearest_O_Å": 2.102, "its_metals": "Zn at 1.63 Å (4 O), Zn at 1.68 Å (4 O)", "Bader_charge_e": -0.38}], "atoms_within_3.5_Å_of_the_moving_H_xyz": "H 0.00 0.00 0.00; Zn -0.54 0.00 -1.54; Zn 1.67 0.04 0.03; O 0.25 0.73 1.96; O -0.50 -2.31 -0.92; O -0.77 2.03 -1.35; In -0.31 2.47 0.67; O 1.49 -0.58 -2.05; O 2.37 -1.21 1.30; O -2.38 1.89 1.35; In -1.87 0.34 2.73; In 0.91 -1.62 2.83; O -3.08 -0.83 1.26; O 3.31 0.81 -0.74; Zn -2.40 -2.11 -1.40", "imaginary_wavenumber_cm⁻¹": 66}, "end": {"hydrogen_is": "H on metal", "hydrogen": [{"nearest_O_Å": 2.44, "its_metals": "Zn at 1.56 Å (3 O)", "Bader_charge_e": -0.38}]}, "end_over_the_start_eV": {"r²SCAN": -0.08, "HSE06": 0.0, "DD-PBE0": -0.01, "HISS": 0.13, "HSE06, relaxed": 0.0}, "barrier_eV": {"r²SCAN": 0.25, "HSE06": 0.36, "DD-PBE0": 0.36, "HISS": 0.54, "HSE06, relaxed": 0.36}, "barrier's_range_across_methods": {"eV": 0.29, "percent_of_their_mean": 76}, "zero-point_change_eV": -0.06, "rates": {"100 °C": {"prefactor_THz": 39.0, "log10_of_the_rate_per_second": {"HSE06": 8.7, "DD-PBE0": 8.7, "HISS": 6.3, "HSE06, relaxed": 8.7}, "range_in_decades": 2.5, "H's_rate_over_D's": 1.0}, "250 °C": {"prefactor_THz": 30.0, "log10_of_the_rate_per_second": {"HSE06": 10.0, "DD-PBE0": 10.0, "HISS": 8.3, "HSE06, relaxed": 10.0}, "range_in_decades": 1.7, "H's_rate_over_D's": 1.0}, "400 °C": {"prefactor_THz": 26.0, "log10_of_the_rate_per_second": {"HSE06": 10.7, "DD-PBE0": 10.7, "HISS": 9.4, "HSE06, relaxed": 10.7}, "range_in_decades": 1.4, "H's_rate_over_D's": 1.0}}, "notes": ["At the saddle, in r²SCAN, the highest filled level lies over the conduction edge or within 0.3 eV of it, so in a larger cell the band may take its electrons.", "At the end, in r²SCAN, the highest filled level lies over the conduction edge or within 0.3 eV of it, so in a larger cell the band may take its electrons."]}, {"hop": "H moves among the metals", "saddles_on_the_way": 1, "H_moves_Å": [2.98], "film's_change": {"furthest_move": "O by 1.36 Å", "move_over_0.5_Å": "2 O, 2 Zn and 1 In", "bonds_broken": "2 In–O and 4 Zn–O", "bonds_made": "1 In–O and 1 Zn–O"}, "saddle": {"its_unstable_mode_moves_most": "H", "hydrogen": [{"nearest_O_Å": 2.257, "its_metals": "Zn at 1.56 Å (2 O), In at 2.26 Å (5 O)", "Bader_charge_e": -0.39}], "atoms_within_3.5_Å_of_the_moving_H_xyz": "H 0.00 0.00 0.00; Zn 0.43 -1.31 -0.73; O 0.04 1.62 -1.57; In -2.15 0.48 -0.51; O -1.85 -1.43 0.66; In -0.77 -0.19 2.35; O 1.28 0.24 2.17; Zn 1.63 2.02 -0.44; O -1.80 1.47 1.36; O 1.56 -1.01 -2.23; O 0.57 -3.02 0.02; Zn 2.91 -0.15 1.16; Zn 0.72 0.57 -3.09; O 3.13 0.78 -0.57; O -2.31 -0.14 -2.45; O 0.02 -2.20 2.68", "imaginary_wavenumber_cm⁻¹": 64}, "end": {"hydrogen_is": "H on metal", "hydrogen": [{"nearest_O_Å": 2.388, "its_metals": "Zn at 1.68 Å (3 O), Zn at 1.83 Å (4 O)", "Bader_charge_e": -0.46}]}, "end_over_the_start_eV": {"r²SCAN": 0.06, "HSE06": 0.07, "DD-PBE0": 0.08, "HISS": 0.17, "HSE06, relaxed": 0.07}, "barrier_eV": {"r²SCAN": 0.3, "HSE06": 0.28, "DD-PBE0": 0.27, "HISS": 0.25, "HSE06, relaxed": 0.27}, "barrier's_range_across_methods": {"eV": 0.05, "percent_of_their_mean": 17}, "zero-point_change_eV": 0.01, "rates": {"100 °C": {"prefactor_THz": 1.2, "log10_of_the_rate_per_second": {"r²SCAN": 8.1, "HSE06": 8.4, "DD-PBE0": 8.4, "HISS": 8.7, "HSE06, relaxed": 8.4}, "range_in_decades": 0.6, "H's_rate_over_D's": 1.1}, "250 °C": {"prefactor_THz": 1.3, "log10_of_the_rate_per_second": {"r²SCAN": 9.2, "HSE06": 9.4, "DD-PBE0": 9.5, "HISS": 9.7, "HSE06, relaxed": 9.5}, "range_in_decades": 0.4, "H's_rate_over_D's": 1.1}, "400 °C": {"prefactor_THz": 1.3, "log10_of_the_rate_per_second": {"r²SCAN": 9.9, "HSE06": 10.0, "DD-PBE0": 10.1, "HISS": 10.2, "HSE06, relaxed": 10.1}, "range_in_decades": 0.3, "H's_rate_over_D's": 1.1}}}]}], "note_on_the_runs": "A run of rough relaxations has up to four, with the time of all and the steps of the longest.", "run_times": ["rough r²SCAN relaxations of a search, in our DFT code, 10 runs (157 atoms): 93 to 453 s each on 8 vCPUs (AMD EPYC).", "rough r²SCAN bands, with their saddles and descents, in our DFT code, 51 runs (157 atoms): 86 to 3,708 s each on 8 vCPUs (AMD EPYC, Intel Xeon).", "r²SCAN saddle search and single point, in our DFT code, 6 runs (157 atoms): 164 to 335 s each on 8 vCPUs (AMD EPYC, Intel Xeon).", "single points in HSE06, DD-PBE0, HISS, with the search for lower states, in our DFT code, 9 runs (157 atoms): 855 to 2,459 s each on 16 vCPUs (AMD EPYC, Intel Xeon).", "HSE06 saddle search and single point, in our DFT code, 5 runs (157 atoms): 676 to 2,155 s each on 16 vCPUs (AMD EPYC, Intel Xeon).", "r²SCAN relaxation and single point, in our DFT code, 5 runs (157 atoms): 144 to 370 s each on 8 vCPUs (AMD EPYC, Intel Xeon).", "HSE06 relaxation and single point, in our DFT code, 4 runs (157 atoms): 426 to 631 s each on 16 vCPUs (AMD EPYC, Intel Xeon).", "the whole cell's rough r²SCAN force constants, by finite differences, in our DFT code, 7 runs (157 atoms): 9,385 to 20,010 s each on 4 vCPUs (AMD EPYC, Intel Xeon).", "single points in HSE06, DD-PBE0, HISS, with the search for lower states, in our DFT code (157 atoms): 38 s on one H100.", "HSE06 relaxation and single point, in our DFT code (157 atoms): 21 s on one H100."]}